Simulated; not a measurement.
{"formula": "Cd2SeS", "space_group": "P3m1", "property": "piezoelectric response", "method": {"name": "r²SCAN+rVV10, from the Berry phases and stresses of strained cells, the Born charges and the vibrations at Γ, at 0 K, with the response to a field in r²SCAN", "program": "dft", "known_error": "In our tests of r²SCAN on three crystals like wurtzite, d₃₃ was 2 to 20% from the measured one, and a soft crystal's coefficients, or those whose electrons' and atoms' parts largely cancel, can be much further off."}, "notes": ["The coefficients are the independent ones of one domain, in Voigt's notation, with x along a and y in the plane of a and b. e is for a held strain, and d for a free crystal.", "The remaining notes are on the crystal's structure and ground state.", "The gap in r²SCAN+rVV10 is typically 20 to 30% too narrow, by our tests."], "values": {"largest_longitudinal_e_C_per_m2": 0.42, "largest_longitudinal_d_pC_per_N": 9.5, "largest_shear_d_pC_per_N": 15.2, "size_of_hydrostatic_d_pC_per_N": 0.2, "largest_longitudinal_g_mV_m_per_N": 105, "largest_thickness_coupling_k2_percent": 2.3, "largest_shear_thickness_coupling_k2_percent": 5.0, "largest_clamped_film_e31f_C_per_m2": 0.42, "largest_harvesting_figure_GPa": 2.1, "e_C_per_m2": {"e15": 0.18, "e22": -0.03, "e31": 0.21, "e33": -0.42}, "d_pC_per_N": {"d15": 14.5, "d22": -1.7, "d31": 4.9, "d33": -9.5}, "elastic_constants_GPa": {"C11": 78.8, "C12": 50.6, "C13": 43.7, "C33": 88.8, "C44": 12.6, "C14": -0.9}}, "structure": {"cell": {"a": 4.228, "c": 6.894}, "sites": [["Cd", "1a", 0, 0, 0], ["Cd", "1b", "1/3", "2/3", 0.4784], ["Se", "1a", 0, 0, 0.6159], ["S", "1b", "1/3", "2/3", 0.1107]], "relaxed_in": "r²SCAN+rVV10", "starting_structure": "a calculated one from the Materials Project"}, "ground_state": {"method": "r²SCAN+rVV10", "program": "dft", "energy_above_hull_meV_per_atom": 7, "magnetic_order": "none"}, "notes_on_the_results": {"notes": ["The longitudinal e is largest in size along c, at −0.42 C/m². Of that, +0.68 comes from the electrons with the atoms held, and −1.10 from the atoms' shifts, to which the vibration at 175 cm⁻¹ (68% Se and 30% Cd, by kinetic energy) gives −0.78.", "A plate's most nearly longitudinal thickness vibration has a coupling k² of up to 2.3%, with the plate's normal along c. Along it, the static permittivity with the cell held is 9.6, and the stiffness against stretching is 89 GPa. A shear thickness vibration's k² is up to 5.0%, with the normal along (x, y, z) = (0.00, −0.53, 0.85).", "In a film that its substrate holds in the plane, the transverse coefficient e₃₁,f, which is the charge on its faces for a stretch in the plane, is up to 0.42 C/m² in size, with the film's normal along any direction 1° from c. The harvesting figure e₃₁,f²/ε is up to 2.1 GPa, with the normal along (x, y, z) = (0.02, 0.00, 1.00), where the film's relative permittivity is 9.8.", "In size, the largest longitudinal d is 9.5 pC/N, along c. The largest voltage coefficient g of a plate with electrodes on its faces, which is d over the free crystal's permittivity, both along its normal, is 105 mV m/N, along c. The largest shear coefficient of any cut is 15.2 pC/N in size, with the field along (x, y, z) = (0.00, −0.52, 0.86), and the shear in a plane that contains the field. The hydrostatic coefficient, which is the polarisation that an equal pressure on all sides gives, is 0.2 pC/N in size. For a field along the polar axis, in whichever sense gives the larger result, the least of the three principal strain coefficients is −4.9 pC/N."]}, "run_times": {"this_property": ["r²SCAN+rVV10 finite-difference Γ-point phonons with their ground state (4 atoms, 243 k-points): 59 s on 16 vCPUs (Intel Xeon).", "r²SCAN DFPT permittivity and Born charges with their ground state (4 atoms, 243 k-points, 864-point k-mesh for the field's response in a reduced basis): 3.0 min on 4 vCPUs (AMD EPYC).", "r²SCAN+rVV10 single point with Berry-phase polarisation, 5 runs (4 atoms, 320 k-points): 15 to 29 s each on 4 vCPUs (AMD EPYC), summing to 2.1 min.", "Together these used 36 vCPU-minutes."]}}